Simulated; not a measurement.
{"formula": "LaYNpO6", "space_group": "P-31c", "property": "magnetic ground state among collinear orders", "method": {"name": "r²SCAN", "program": "dft", "known_error": "On compounds of Ce, Yb and the actinides in our tests, it told rightly whether a magnet has a net moment or is an antiferromagnet in 29 of 41, and gave moments to 30 of 43 that have no magnetic order."}, "notes": ["The moments are spins alone, and a site's is that within a sphere whose radius is about 0.4 of its atom's shortest bond.", "The values with spin–orbit coupling rest on a further run, with no atom moved and the spins started along c. All the others leave it out. A small change in an actinide's spin doesn't show that the coupling matters little.", "A partly filled 5f shell has several states in r²SCAN, and a calculation can end in one that is up to 0.1 eV per atom above the lowest, with another gap and another ranking of the magnetic orders.", "The moments on neptunium are the spins alone, without the orbital moment, which opposes the spin and is usually as large or larger. The real moments on neptunium, and their order, may be quite different, or they may vanish.", "r²SCAN puts the filled 5f levels of neptunium too high and the empty ones too low, so the real gap may be much wider than r²SCAN's, as it was by 1.5 to 2 eV in our tests of three dioxides.", "With spin–orbit coupling a gap in r²SCAN is usually too narrow, so it needn't be nearer the real one than the gap without."], "caution": "Some of these results are doubtful; see the notes after them.", "structure": {"cell": {"a": 5.782, "c": 9.844}, "sites": [["La", "2b", 0, 0, 0], ["Y", "2c", "1/3", "2/3", 0.25], ["Np", "2d", "2/3", "1/3", 0.25], ["O", "12i", 0.0253, 0.3687, 0.6384]], "relaxed_in": "r²SCAN", "starting_structure": "a calculated one from the Alexandria database"}, "values": {"magnetic_order": "ferromagnetic", "kind_of_order_is_decided_in_this_method": false, "net_moment_μB_per_formula_unit": 1.0, "magnetisation_T": 0.082, "site_moments_μB": {"Np": 1.02, "O": -0.04}, "with_spin_orbit": {"sizes_of_spin_moments_μB": {"Np": 0.94}, "net_spin_moment_μB_per_formula_unit": 0.94}, "without_it_on_the_same_k_points": {"sizes_of_spin_moments_μB": {"Np": 1.02}, "net_spin_moment_μB_per_formula_unit": 1.0}, "list_of_orders": [{"order": "parallel spins", "energy_meV_per_magnetic_atom": 0}, {"order": "spins opposed in none of the Np–Np pairs at 5.78 Å and half at 5.95 Å", "energy_meV_per_magnetic_atom": 0.0}, {"order": "spins opposed in none of the Np–Np pairs at 5.78 Å and all at 5.95 Å", "energy_meV_per_magnetic_atom": 0.1}, {"order": "spins opposed in 2/3 of the Np–Np pairs at 5.78 Å and 1/3 at 5.95 Å", "energy_meV_per_magnetic_atom": 0.2}]}, "ground_state": {"method": "r²SCAN", "program": "dft", "energy_above_hull_meV_per_atom": 50}, "notes_on_the_results": {"notes": ["By their coarse meshes of k-points, the list's energies can be several meV off.", "The lowest orders that were compared lie within 1 meV per magnetic atom of each other, so in this method the crystal would order only below about 10 K, if at all, unless other pairs of spins couple more strongly.", "The magnetic order is undecided, since the lowest states are too close to rank with confidence. One of them has opposed spins and no net moment, and the values are for another.", "This is the lowest state found from seven collinear starts. The list's distances and energies, per Np, are from rougher runs with fewer k-points, on the structure relaxed from parallel spins. The list leaves out further states, from +0.3 up."]}}